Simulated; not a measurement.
{"formula": "MnPF", "space_group": "P-1", "property": "electronic permittivity and Born charges", "method": {"name": "HSE06 perturbation theory, with the ions held, on the structure from r²SCAN, in its magnetic order", "program": "dft", "known_error": "In our tests of HSE06 on 15 magnetic insulators, beside four in which it gave no value or didn't finish, the electronic permittivity was typically 6% from the measured one, and no crystal's mean error was much over 10%, except in two compounds of Eu, whose values were 20 and 51% too high."}, "notes": ["The indices and the reflectance, at normal incidence, hold well below the gap and above the vibrations, and the polarisability is by Clausius and Mossotti's relation. A single permittivity is a mean over directions, and the single index and the reflectance follow from the mean electronic permittivity. The principal indices are listed lowest first, and the birefringence is their spread.", "Tensors have x along a and y in the plane of a and b, and a Born tensor is that of the atom at its site's listed position, with a row for each direction of the field.", "The structure's stability wasn't tested in HSE06.", "The remaining notes are on the crystal's structure and ground state.", "r²SCAN can choose the wrong magnetic order, or give one to a crystal that really has none."], "caution": "Some of these results are doubtful; see the notes after them.", "structure": {"cell": {"a": 3.79, "b": 4.452, "c": 6.075, "alpha": 101.01, "beta": 99.12, "gamma": 103.18}, "sites": [["Mn", "2i", 0.1751, 0.4382, 0.257], ["P", "2i", 0.2696, 0.9274, 0.0821], ["F", "2i", 0.2434, 0.3949, 0.6047]], "relaxed_in": "r²SCAN", "starting_structure": "a calculated one from the Alexandria database"}, "values": {"electronic_permittivity": 8.67, "refractive_index": 2.94, "principal_refractive_indices": [2.016, 2.598, 3.899], "birefringence": 1.883, "reflectance_below_the_gap": 0.243, "electronic_polarisability_Å3_per_formula_unit": 8.22, "electronic_permittivity_tensor": [[15.1, -1.03, 0.38], [-1.03, 6.88, 0.02], [0.38, 0.02, 4.08]], "born_charges_e": [{"site": "Mn", "mean": 2.09, "tensor": [[1.87, -0.28, 0.27], [-0.08, 2.05, 0.12], [0.05, -0.11, 2.34]]}, {"site": "P", "mean": -0.46, "tensor": [[0.04, 0.28, -0.14], [0.06, -1.11, -0.08], [-0.03, 0.01, -0.33]]}, {"site": "F", "mean": -1.63, "tensor": [[-1.91, 0, -0.13], [0.02, -0.95, -0.03], [-0.02, 0.1, -2.01]]}]}, "ground_state": {"method": "r²SCAN", "program": "dft", "energy_above_hull_meV_per_atom": 202, "magnetic_order": "antiferromagnetic"}, "notes_on_the_results": {"notes": ["Those differ slightly, which adds to the error of any difference between the runs, and can by itself fail a check.", "The field's first k-mesh was too coarse, so HSE06's response is from a finer one.", "Where the gap without exact exchange is narrow or closed, as it is here, HSE06's electronic permittivity can be far off.", "The remaining notes are on the crystal's structure and ground state.", "Without a U, the gap in r²SCAN of a compound with moments on an open d shell can be several times too narrow."]}, "run_times": {"this_property": ["HSE06 single point (6 atoms, 96 k-points, spin-polarised): 54 s on 16 vCPUs (Intel Xeon).", "HSE06 DFPT permittivity and Born charges with their ground state (6 atoms, 96 k-points, spin-polarised): 25 min on 16 vCPUs (Intel Xeon).", "PBEsol+U single point, 4 runs (6 atoms, spin-polarised): from 10 s (60 k-points, light settings) to 27 s (112 k-points) on 4 vCPUs (Intel Xeon), summing to 72 s.", "PBEsol+U single point (6 atoms, 980 k-points, spin-polarised): 30 s on 16 vCPUs (Intel Xeon).", "PBEsol+U search for the lowest filling of the orbitals, 2 runs (6 atoms, 30 k-points, spin-polarised, light settings): 9 to 25 s each on 4 vCPUs (Intel Xeon).", "PBEsol+U single point with band energies, 3 runs (6 atoms, 980 k-points, spin-polarised): from 16 s (bands at 30 k-points) to 85 s (bands at 1,189 k-points) on 16 vCPUs, summing to 2.4 min.", "HSE06 DFPT permittivity and Born charges with their ground state (6 atoms, 315 k-points, further k-points of its own for the field's response, spin-polarised): 45 min on 32 vCPUs (Intel Xeon).", "Together these used 32 vCPU-hours."]}}